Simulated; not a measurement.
{"formula": "Cd(VO)2(PO4)2", "space_group": "P2_1/c", "property": "band gap", "method": {"name": "HSE06, without phonons or spin–orbit coupling", "program": "dft", "known_error": "In our tests on seven magnetic oxides of Ti or V, HSE06's gap was 0.9 to 2.2 eV wider than the measured one."}, "notes": ["Excitations within a partly filled d shell can absorb light far below this gap.", "Coordinates of k are in the reciprocal axes of the conventional cell.", "The remaining notes are on the crystal's structure and ground state.", "r²SCAN+U can choose the wrong magnetic order, or give one to a crystal that really has none.", "A U can give moments to a compound with one d electron that really has none, as it does the metal SrVO₃, and VO₂, whose ions really pair."], "caution": "The crystal's structure or ground state is in some doubt; see the notes after the results.", "values": {"band_gap_eV": 3.55, "gap_type": "direct", "valence_top_at": "zone-boundary point k = (0.5, 0, 0)", "conduction_bottom_at": "zone-boundary point k = (0.5, 0, 0)", "least_direct_gap_eV": 3.55, "sizes_of_the_largest_moments_within_atomic_spheres_μB": {"V": 0.73, "O": 0.11}}, "structure": {"cell": {"a": 5.179, "b": 7.963, "c": 17.224, "beta": 92.83}, "sites": [["Cd", "4e", 0.0944, 0.2239, 0.1829], ["V", "4e", 0.1583, 0.6258, 0.569], ["V", "4e", 0.457, 0.0332, 0.3518], ["P", "4e", 0.3348, 0.0628, 0.8151], ["P", "4e", 0.3595, 0.2323, 0.5154], ["O", "4e", 0.0949, 0.0109, 0.8596], ["O", "4e", 0.1353, 0.1371, 0.0111], ["O", "4e", 0.2051, 0.6951, 0.1103], ["O", "4e", 0.2321, 0.5926, 0.8171], ["O", "4e", 0.3016, 0.5203, 0.2352], ["O", "4e", 0.3225, 0.2452, 0.3002], ["O", "4e", 0.3257, 0.106, 0.4496], ["O", "4e", 0.3278, 0.1437, 0.5951], ["O", "4e", 0.3828, 0.6771, 0.4847], ["O", "4e", 0.4141, 0.5078, 0.642]], "relaxed_in": "r²SCAN+U (U = 1 eV on V)", "starting_structure": "a measured one from the Crystallography Open Database"}, "ground_state": {"method": "r²SCAN+U", "program": "dft", "energy_above_hull_meV_per_atom": 0, "band_gap_eV": 1.91, "magnetic_order": "ferromagnetic", "kind_of_order_is_decided_in_this_method": false}, "notes_on_the_results": {"notes": ["Both edges belong to the majority spin.", "The valence bands are as high at the zone-boundary point k = (0.5, 0.5, 0), to within 0.01 eV.", "The remaining notes are on the crystal's structure and ground state.", "The magnetic order is undecided, since the lowest states are too close to rank with confidence.", "The gap depends on the order: in r²SCAN+U and on the same k-points, another state, with opposed spins and no net moment, has a gap that is 0.17 eV wider."]}, "run_times": {"this_property": ["HSE06 single point with band energies (60 atoms, 12 k-points, bands at 6 k-points, spin-polarised): 2.1 min on 32 vCPUs (AMD EPYC)."]}}